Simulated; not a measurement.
{"title": "Selective deposition: Ru(tmm)(CO)₃ [tricarbonyl(trimethylenemethane)ruthenium] on a layer of the inhibitor butanal on hydroxylated monoclinic ZrO₂(-111), with 4.5 bridging OH per nm²", "layer": {"each_molecule_binds_by": "butanal + H* → C₄H₉O*", "molecules_in_the_full_cell": 4, "molecules_per_nm2": 3.0, "note": "The layer is taken as given here, whether or not it would form and last at a process's temperature."}, "notation": "A star marks what is bound to the surface, and an inhibitor's group is written as its formula in square brackets.", "series": [{"series": "Selective deposition: Ru(tmm)(CO)₃ [tricarbonyl(trimethylenemethane)ruthenium] on a layer of butanal on each surface", "what_changes": "the surface"}, {"series": "Selective deposition: each precursor on a layer of butanal on hydroxylated monoclinic ZrO₂(-111), with 4.5 bridging OH per nm²", "what_changes": "the precursor"}, {"series": "Selective deposition: Ru(tmm)(CO)₃ [tricarbonyl(trimethylenemethane)ruthenium] on a layer of each inhibitor on hydroxylated monoclinic ZrO₂(-111), with 4.5 bridging OH per nm²", "what_changes": "the inhibitor"}], "method": {"slab": "The slab was cut from the bulk crystal, with 3 trilayers, of which the lowest is held. Water was split on it, at places that were sought with the learned potential PET-MAD and ranked in r²SCAN+rVV10. Its back has the same ending, which is held too. Learned potentials proposed the layer's packing. For this record DFT relaxed all but the 45 held atoms of the slab's 178 (Zr₃₆C₁₆H₄₄O₈₂), in a periodic cell of 11.97 by 12.18 Å at 114° (1.33 nm²) that is 30 Å high. Those atoms and that height are the full layer's.", "dft": "Plane-wave PAW DFT, with a cutoff of 540 eV (around which the plane waves fade out), the Γ point alone, Gaussian smearing of 0.01 eV and a dipole correction. Each gas is one molecule in a box, at the same cutoff. Structures were converged on r²SCAN+rVV10's own forces, to 0.05 eV/Å, or at worst 0.1, unless a doubt says otherwise, by our optimiser, in which a learned potential only chooses the next point. Each energy is then a single point with a search for lower electronic states, magnetic ones included. The values in HSE06-D3(BJ), optB88-vdW, rev-vdW-DF2 and ωB97M-V are such single points on r²SCAN+rVV10's structures, and not those methods' own minima or saddles.", "search": "The structures were proposed by the potential PET-MAD (PET-MAD-S 1.6, learned from r²SCAN without spin), with D3(BJ) added. For binding, the whole precursor was dropped on the layer from up to 30 starts, and the lowest were briefly annealed with the layer. A reaction's own start counts as bound too, unless the potential's way in to it has a hump that would hinder it. A lower start behind such a hump is noted, or listed as a reaction if it binds by over 1.8 eV. Each search's energies count from the lowest, in DFT, of a few forms of the layer alone, among them any lower one that it had itself made. These reactions were searched, unless a note says otherwise: the sort that is fastest on the clean face and up to two others, at the roomiest places that the layer leaves, and the likeliest of a few sorts of attack on the inhibitor. For each, the precursor was lowered into the layer from up to 30 starts, held with its bonds half made, and annealed. The lowest structures were climbed to saddles, or scanned along those bonds. Where the top was low, the precursor was also drawn back out by stages, to look for a higher point on its way in. DFT then converged the best path's top and its products, but didn't follow the path between them. A saddle has a negative curvature in DFT along the reacting bonds, and may have soft unstable motions besides. Where none was reached, the top is a structure that springs held, without the springs' energy, which can lie above or below the true saddle. Where the way in has a top too, the values are for the one whose free energy at 500 K is estimated to be higher, and each rate takes whichever is higher by its own method and temperature. A second learned potential also annealed some of the best structures, and its structure is used where DFT found that clearly lower. Where that had lowered a saddle much, its products were also relaxed from there, and are given if they're clearly lower. A lower pose or path, or another reaction altogether, may exist.", "warnings": "The optimiser's points go through the program's interface for dynamics, which can warn of a trajectory's energy whenever the search jumps to an unrelated structure. A real change of electronic state at a given structure shows against its single point, and is then listed as a doubt.", "states": "All of these are r²SCAN+rVV10's, unless a key names another method. An atom's number is its place in the cell, and a bonded neighbour is any atom within about 1.3 times the sum of the covalent radii, which at a saddle can be a mere contact. Energies count from the surface before the step, with any arriving gas far away. A slab's gap and edges are those of the whole thin slab at its k-points, surface states and underside included, so they aren't the material's own. The dipole is the whole cell's, and is positive where its positive end is on top. The room above a site is the mean distance to the inhibitors' nearest heavy atom from points 1.5, 3 and 4.5 Å above it, each counted up to 6 Å. Positions are those of the precursor and the atoms that hold it, with the vacuum along +z.", "rates": "Rates are by transition-state theory, from each named method's energies on r²SCAN+rVV10's structures, with a value for each temperature. The spread is the range of the methods' logarithms. rev-vdW-DF2 and optB88-vdW are close kin, so their agreement shows little. Gases are ideal, with their translation, rigid rotation, symmetry number and spin. Calculated vibrations are r²SCAN+rVV10's harmonic ones, of the whole molecule and of the surface's light atoms that it engages. A small imaginary one counts as real, and any under 50 cm⁻¹ is raised to that. Estimated vibrations come from a rule of ours, which turns a gas's rigid motions into soft vibrations and is fitted to calculated ones, so their prefactors are only typical ones. On 919 calculated states, most of them outside that fit, it misses the free energy's thermal part by 12% on average (about 13-fold in a rate at 280 °C), and by far more with bulky ligands, so it's shifted to match a like calculated state where there is one. For a bulky precursor that is bonded or reacting on an insulator's layer, that shift instead comes from fits of ours to how tightly its structure is held, made on about 4,000 calculated states. With each face left out in turn, they miss those states' thermal part by 5% on average (about threefold in a rate at 250 °C). They're less sure in the most crowded states, and at a top that is no saddle. Every site is taken to cover 0.2 nm², to match the calculated one, to ignore its neighbours and to trap each molecule that strikes it while it's empty. Desorption follows from that by detailed balance. “At once” marks a constant over kT/h, about 10¹³ s⁻¹, where this theory fails and no spread is given. A reaction's rate is how fast an unreacted site is converted for good, if that were its only reaction. A product can fall back until its by-product leaves, or until a further step uses it up, which is assumed to take a second. Only the time that a site spends unreacted is counted, so a rate can exceed that step's. The rate includes the wait for a molecule, so it can't exceed the collisions, and methods that all reach that limit may still differ on the barrier. Tunnelling, other conformers and a weakly bound molecule's free gliding are left out, so the spread isn't the whole error. These are single steps on an ideal face, and not rates of growth."}, "known_errors": ["This method's transition states missed our check against measurements: r²SCAN+rVV10 put 18 of 19, mostly of small molecules on silicon and metals, lower against the gas than experiments do, and was off by 0.38 eV on average (76% of their mean size, or 3.7 decades in a rate at 250 °C), and rev-vdW-DF2 by 0.30 eV (59%). A second check judged r²SCAN+rVV10's mean errors by pass marks that we fixed beforehand. Its measurements are mostly of small molecules, and its desorptions mostly of weakly bound ones, near 200 K. The 55 free-energy barriers to desorption from metals were 22% off, mostly too high, which passes, but is no better than guessing one value for all (rev-vdW-DF2 was 30% off, mostly too low, and misses). Without Au and Ag r²SCAN+rVV10's error is 32%, which would miss. The 31 on bare oxides and graphite were 18% off, which passes (rev-vdW-DF2 was 29% off, and misses). The 20 prefactors of desorption were 1.5 decades off, mostly too high, which only just passes, but is no better than guessing one value for all. The 16 free-energy barriers to a first reaction on metals were 26% off, mostly too low, which misses (rev-vdW-DF2 was 26% off, mostly too low, and misses). The 14 free-energy barriers to a layer's decomposition on metals were 51% off, mostly too high, which misses, and is no better than guessing one value for all (rev-vdW-DF2 was 50% off, and misses). The worst was four times too high, in a perfect layer that left its fragments no free site, and 3 more layers gave no value. The 10 chances that a precursor reacts at a collision were 4.2 decades off, too high in 8, which misses, and is no better than guessing one value for all (rev-vdW-DF2 was 4.0 decades off, too high in 8, and misses). About half of those references are our estimates from the dose that saturates a face, whereas the calculation is for its best site. The 12 chances that H₂ or CH₄ reacts at a collision with a metal were 1.6 decades off, too high in 12, which passes (rev-vdW-DF2 was 1.0 decades off, too high in 10, and passes). The 43 full layers' densities were 27% off, which misses. On metals the outcome was right for 42 of 43 molecules that react on heating, and 18 of 27 that leave whole, which misses. Another 5 of its slowest cases hadn't ended. No rate was checked for a precursor of Mo, Ru or Hf, on a native oxide, or for any precursor on a layer.", "The layer is one packing in a small periodic cell, on an ideal slab, and a missing molecule repeats in every cell. A real layer has a range of gaps, and boundaries and dirt, and can spread aside to make room. A co-reactant can also change it, as by hydrolysing a silane's remaining ligands. So these numbers don't say whether a real film grows. No barrier in a layer has been checked against a measurement.", "Forty cases on layers were searched again, from another seed and with twice the effort. In r²SCAN+rVV10, 76 bound states moved by 0.06 eV on average (5% of the binding), and three were lower by 0.2 to 0.9 eV. 126 reactions' tops moved by 0.15 eV (13% of their mean distance from the gas's level): 12 were lower by 0.2 to 1.3 eV, and 14 higher by 0.2 to 1.0. So the fastest rate at 250 °C moved over a hundredfold on 17 of 75 faces. Both searches share their potentials and their rules for sites, and can miss the same path.", "Outside the rates, energies are electronic ones, extrapolated to no smearing, with no zero-point, thermal or entropy terms and no spin–orbit coupling. They hold for this slab and coverage, and the slab's size wasn't varied for this case.", "These are calculated steps on ideal slabs, and no forecast of whether or where a film grows, even where the methods agree. A rule that we built on such steps called 22 of 50 published cases of selective deposition rightly (44%), where always saying “no selectivity” gets 25."], "on_the_full_layer": {"the_layer_alone": {"room_above_the_roomiest_site_Å": 2.9, "gap_eV": {"r²SCAN+rVV10": 4.3, "HSE06-D3(BJ)": 5.41}, "band_edges_from_the_vacuum_eV": {"r²SCAN+rVV10": {"highest_filled": -5.79, "lowest_empty": -1.49}, "HSE06-D3(BJ)": {"highest_filled": -6.51, "lowest_empty": -1.1}}, "dipole_e_Å": 0.44}, "binding": {"value": {"quantity": "adsorption energy of the whole precursor, which is negative where it binds", "eV": {"r²SCAN+rVV10": -0.59, "HSE06-D3(BJ)": -0.62, "optB88-vdW": -0.75, "rev-vdW-DF2": -0.47, "ωB97M-V": -0.67}, "agreement": "The slab's 5 methods with dispersion agree on the sign, and span 0.28 eV, or 47% of r²SCAN+rVV10's value."}, "held_by": "no bond or hydrogen bond, going by distances", "shortest_distances_Å": {"its O to an inhibitor's H": 2.44}, "height_of_its_Ru_above_the_undisturbed_layer's_highest_heavy_atom_Å": 0.9, "bader_charge_of_the_bound_molecule_e": -0.02}, "reactions": [{"sort": "addition of the face's O–H to its tmm ligand and its Ru", "equation": "O–H* + Ru(tmm)(CO)₃ → O–Ru(CO)₃(tmm·H)*"}, {"sort": "loss of its CO to the gas", "equation": "Ru(tmm)(CO)₃ → Ru(tmm)(CO)₂* + CO", "outcome": "Its products didn't keep their bonds as DFT relaxed them."}, {"sort": "an attack at a lone pair of the inhibitor's O", "equation": "[C₄H₉O]* + Ru(tmm)(CO)₃ → [C₄H₉O]Ru(tmm)(CO)₂* + CO"}], "not_searched": ["The clean face's reaction Ru(tmm)(CO)₃ → RuC₇H₆O₃*, with new covalent bonds wasn't searched here."], "rates": {"celsius": [150, 250, 350], "gas_pressure_Pa": 10, "log10_collisions_with_a_site_per_second": [4.2, 4.2, 4.1], "the_whole_molecule": {"vibrations": "estimated", "entropy_of_adsorption_J_per_mol_K_at_250_C_and_1_bar": -184, "desorption": {"log10_prefactor_per_second_at_250_C": 17.6, "arrhenius_activation_energy_eV_at_250_C": {"r²SCAN+rVV10": 0.48, "optB88-vdW": 0.64, "HSE06-D3(BJ)": 0.51, "ωB97M-V": 0.56}, "log10_rate_constant_per_second": {"r²SCAN+rVV10": [11.8, 12.9, "at once"], "rev-vdW-DF2": ["at once", "at once", "at once"], "optB88-vdW": [9.9, 11.4, 12.4], "HSE06-D3(BJ)": [11.5, 12.6, "at once"], "ωB97M-V": [10.9, 12.2, 13.0]}}, "log10_share_of_sites_taken_if_it_did_not_react": {"r²SCAN+rVV10": [-7.6, -8.8, -9.5], "rev-vdW-DF2": [-9.0, -9.9, -10.5], "optB88-vdW": [-5.7, -7.2, -8.2], "HSE06-D3(BJ)": [-7.2, -8.5, -9.3], "ωB97M-V": [-6.6, -8.0, -8.9], "spread": [3.3, 2.7, 2.3]}}, "reactions": [{"equation": "O–H* + Ru(tmm)(CO)₃ → O–Ru(CO)₃(tmm·H)*"}, {"equation": "[C₄H₉O]* + Ru(tmm)(CO)₃ → [C₄H₉O]Ru(tmm)(CO)₂* + CO, where the inhibitor's group is in square brackets", "vibrations": "estimated", "over_its_transition_state_from_the_bound_molecule": {"log10_prefactor_per_second_at_250_C": 12.2, "arrhenius_activation_energy_eV_at_250_C": {"r²SCAN+rVV10": 2.07, "rev-vdW-DF2": 2.18, "optB88-vdW": 2.04, "HSE06-D3(BJ)": 2.17, "ωB97M-V": 1.81}, "log10_rate_constant_per_second": {"r²SCAN+rVV10": [-12.4, -7.7, -4.5], "rev-vdW-DF2": [-13.8, -8.9, -5.5], "optB88-vdW": [-12.1, -7.5, -4.3], "HSE06-D3(BJ)": [-13.7, -8.8, -5.4], "ωB97M-V": [-9.4, -5.3, -2.5], "spread": [4.4, 3.6, 3.0]}}, "log10_reverse_rate_constant_per_second": {"r²SCAN+rVV10": ["at once", 13.0, 13.0], "rev-vdW-DF2": ["at once", "at once", "at once"], "optB88-vdW": ["at once", "at once", "at once"], "HSE06-D3(BJ)": ["at once", "at once", 13.1], "ωB97M-V": ["at once", 12.9, 12.9]}, "log10_chance_that_a_colliding_molecule_reacts_before_it_leaves": {"r²SCAN+rVV10": [-24.3, -20.7, -18.2], "rev-vdW-DF2": [-27.4, -23.1, -20.1], "optB88-vdW": [-22.3, -19.0, -16.7], "HSE06-D3(BJ)": [-25.4, -21.5, -18.8], "ωB97M-V": [-20.3, -17.4, -15.5], "spread": [7.1, 5.7, 4.6]}, "log10_rate_per_site_per_second_if_it_were_the_only_reaction": {"r²SCAN+rVV10": [-20.1, -16.5, -14.1], "rev-vdW-DF2": [-23.1, -18.9, -16.0], "optB88-vdW": [-18.1, -14.8, -12.6], "HSE06-D3(BJ)": [-21.2, -17.3, -14.7], "ωB97M-V": [-16.0, -13.3, -11.4], "spread": [7.1, 5.6, 4.6]}}]}}, "on_the_layer_with_one_molecule_missing": {"the_layer_alone": {"room_above_the_roomiest_site_Å": 3.8, "gap_eV": {"r²SCAN+rVV10": 4.22, "HSE06-D3(BJ)": 5.32}, "band_edges_from_the_vacuum_eV": {"r²SCAN+rVV10": {"highest_filled": -5.86, "lowest_empty": -1.64}, "HSE06-D3(BJ)": {"highest_filled": -6.58, "lowest_empty": -1.25}}, "dipole_e_Å": 0.34}, "binding": {"value": {"quantity": "adsorption energy of the whole precursor, which is negative where it binds", "eV": {"r²SCAN+rVV10": -0.98, "HSE06-D3(BJ)": -1.04, "optB88-vdW": -1.12, "rev-vdW-DF2": -0.78, "ωB97M-V": -1.07}, "agreement": "The slab's 5 methods with dispersion agree on the sign, and span 0.34 eV, or 35% of r²SCAN+rVV10's value."}, "held_by": "bonding of its O to the face's Zr", "shortest_distances_Å": {"its O to the face's Zr": 2.62}, "height_of_its_Ru_above_the_undisturbed_layer's_highest_heavy_atom_Å": -0.2, "bader_charge_of_the_bound_molecule_e": -0.02}, "reactions": [{"sort": "addition of the face's O–H to its tmm ligand and its Ru", "equation": "O–H* + Ru(tmm)(CO)₃ → O–Ru(CO)₃(tmm·H)*"}, {"sort": "loss of its CO to the gas", "equation": "Ru(tmm)(CO)₃ → Ru(tmm)(CO)₂* + CO", "outcome": "DFT converged a saddle, which in the learned potential leads from the whole precursor to the products. On the way in between the inhibitors, the potential found no hump that lay above both its own top of the reaction and a level 1.1 eV under the gas.", "values": [{"quantity": "energy of the saddle, from the layer and the gas apart", "eV": {"r²SCAN+rVV10": 0.88, "HSE06-D3(BJ)": 0.93, "optB88-vdW": 0.68, "rev-vdW-DF2": 1.08, "ωB97M-V": 0.81}, "agreement": "The slab's 5 methods with dispersion agree on the sign, and span 0.40 eV, or 45% of r²SCAN+rVV10's value."}, {"quantity": "barrier, from the bound precursor to the saddle", "eV": {"r²SCAN+rVV10": 1.86, "HSE06-D3(BJ)": 1.97, "optB88-vdW": 1.8, "rev-vdW-DF2": 1.86, "ωB97M-V": 1.88}, "agreement": "The slab's 5 methods with dispersion span 0.17 eV, or 9% of r²SCAN+rVV10's value."}, {"quantity": "that top less the same reaction's on the clean face, each from its own reactants apart, in its own cell and at its own best site, which needn't be the same one", "eV": {"r²SCAN+rVV10": 0.18, "HSE06-D3(BJ)": 0.22, "optB88-vdW": 0.05, "rev-vdW-DF2": 0.15, "ωB97M-V": 0.12}, "agreement": "The slab's 5 methods with dispersion agree on the sign, and span 0.17 eV, or 94% of r²SCAN+rVV10's value."}, {"quantity": "reaction energy with all the products on the surface, from the layer and the gas apart", "eV": {"r²SCAN+rVV10": 0.68, "HSE06-D3(BJ)": 0.7, "optB88-vdW": 0.56, "rev-vdW-DF2": 0.94, "ωB97M-V": 0.54}, "agreement": "The slab's 5 methods with dispersion agree on the sign, and span 0.40 eV, or 59% of r²SCAN+rVV10's value."}, {"quantity": "reaction energy with its last product in the gas, from the layer and the gas apart", "eV": {"r²SCAN+rVV10": 0.72, "HSE06-D3(BJ)": 0.58, "optB88-vdW": 0.57, "rev-vdW-DF2": 0.87, "ωB97M-V": 0.43}, "agreement": "The slab's 5 methods with dispersion agree on the sign, and span 0.44 eV, or 61% of r²SCAN+rVV10's value."}], "states": [{"state": "the reaction's top", "energy_eV": 0.88, "lengths_Å": {"Ru166–O117": 2.74, "Ru166–C181": 2.73}, "height_of_its_Ru_above_the_undisturbed_layer's_highest_heavy_atom_Å": -0.9, "bonded_neighbours_Å": {"O117": "H123 0.97, Zr103 2.20, Zr91 2.26", "Ru166": "C177 1.86, C179 1.89, C168 2.09, C167 2.14, C169 2.23, C170 2.34", "C181": "O182 1.13, Zr103 2.65"}, "bader_charges_e": {"O117": -1.28, "Ru166": 0.86, "C181": 1.09}, "gap_eV": {"r²SCAN+rVV10": 2.48, "HSE06-D3(BJ)": 3.3}, "dipole_e_Å": 0.29}, {"state": "the products on the surface", "energy_eV": 0.68, "lengths_Å": {"Ru166–O117": 2.31, "Ru166–C181": 3.22}, "height_of_its_Ru_above_the_undisturbed_layer's_highest_heavy_atom_Å": -1.2, "bonded_neighbours_Å": {"O117": "H123 0.98, Zr103 2.23, Zr91 2.34, Ru166 2.31", "Ru166": "C177 1.86, C179 1.89, C168 2.08, C167 2.16, C169 2.23, C170 2.31, O117 2.31", "C181": "O182 1.13, Zr103 2.51"}, "bader_charges_e": {"O117": -1.27, "Ru166": 0.91, "C181": 1.13}, "gap_eV": {"r²SCAN+rVV10": 3.23, "HSE06-D3(BJ)": 4.09}, "dipole_e_Å": 0.13}, {"state": "the surface without what leaves", "energy_eV": 0.72, "lengths_Å": {"Ru166–O117": 2.2}, "height_of_its_Ru_above_the_undisturbed_layer's_highest_heavy_atom_Å": -1.5, "bonded_neighbours_Å": {"O117": "H123 0.97, Ru166 2.20, Zr103 2.24, Zr91 2.29", "Ru166": "C177 1.88, C179 1.90, C168 2.07, C167 2.17, C169 2.21, C170 2.26, O117 2.20"}, "bader_charges_e": {"O117": -1.27, "Ru166": 0.89}, "gap_eV": {"r²SCAN+rVV10": 3.77, "HSE06-D3(BJ)": 4.66}, "dipole_e_Å": 0.18}], "positions_Å": {"the reaction's top": "Zr91 1.57 1.79 14.02; Zr103 -1.25 3.61 14.69; O117 0.35 2.55 15.76; H123 -0.03 1.67 15.88; Ru166 -0.38 2.19 18.38; C167 0.59 1.98 20.27; C168 1.18 3.03 19.47; C169 0.30 4.13 19.26; C170 1.93 2.55 18.38; H171 1.13 1.05 20.39; H172 -0.04 2.25 21.11; H173 0.55 4.85 18.49; H174 -0.33 4.48 20.07; H175 2.21 3.22 17.57; H176 2.54 1.67 18.52; C177 -2.06 2.20 19.17; O178 -3.01 2.18 19.82; C179 -0.79 0.48 17.67; O180 -1.25 -0.45 17.16; C181 -1.98 4.06 17.19; O182 -2.58 4.71 17.91"}}, {"sort": "an attack at a lone pair of the inhibitor's O", "equation": "[C₄H₉O]* + Ru(tmm)(CO)₃ → [C₄H₉O]Ru(tmm)(CO)₂* + CO", "outcome": "DFT converged a saddle. On the way in between the inhibitors, the potential found no hump that lay above both its own top of the reaction and a level 1.1 eV under the gas.", "doubts": ["Some of these results are doubtful; see the notes after them."], "values": [{"quantity": "energy of the saddle, from the layer and the gas apart", "eV": {"r²SCAN+rVV10": 1.01, "HSE06-D3(BJ)": 1.04, "optB88-vdW": 0.82, "rev-vdW-DF2": 1.18, "ωB97M-V": 0.82}, "agreement": "The slab's 5 methods with dispersion agree on the sign, and span 0.36 eV, or 36% of r²SCAN+rVV10's value."}, {"quantity": "barrier, from the bound precursor to the saddle", "eV": {"r²SCAN+rVV10": 1.99, "HSE06-D3(BJ)": 2.08, "optB88-vdW": 1.94, "rev-vdW-DF2": 1.96, "ωB97M-V": 1.89}, "agreement": "The slab's 5 methods with dispersion span 0.19 eV, or 10% of r²SCAN+rVV10's value."}, {"quantity": "reaction energy with all the products on the surface, from the layer and the gas apart", "eV": {"r²SCAN+rVV10": 0.59, "HSE06-D3(BJ)": 0.58, "optB88-vdW": 0.41, "rev-vdW-DF2": 0.79, "ωB97M-V": 0.3}, "agreement": "The slab's 5 methods with dispersion agree on the sign, and span 0.49 eV, or 83% of r²SCAN+rVV10's value."}, {"quantity": "reaction energy with its last product in the gas, from the layer and the gas apart", "eV": {"r²SCAN+rVV10": 0.79, "HSE06-D3(BJ)": 0.79, "optB88-vdW": 0.65, "rev-vdW-DF2": 0.93, "ωB97M-V": 0.53}, "agreement": "The slab's 5 methods with dispersion agree on the sign, and span 0.40 eV, or 51% of r²SCAN+rVV10's value."}], "states": [{"state": "the reaction's top", "energy_eV": 1.01, "lengths_Å": {"Ru166–O129": 2.76, "Ru166–C177": 2.71}, "height_of_its_Ru_above_the_undisturbed_layer's_highest_heavy_atom_Å": -0.3, "bonded_neighbours_Å": {"O129": "H124 0.98, C128 1.49, Zr104 2.53", "Ru166": "C181 1.87, C179 1.89, C168 2.08, C170 2.14, C169 2.25, C167 2.32", "C177": "O178 1.13"}, "bader_charges_e": {"O129": -1.15, "Ru166": 0.9, "C177": 1.15}, "gap_eV": {"r²SCAN+rVV10": 2.91, "HSE06-D3(BJ)": 3.82}, "dipole_e_Å": 0.46}, {"state": "the products on the surface", "energy_eV": 0.59, "lengths_Å": {"Ru166–O129": 2.29, "Ru166–C177": 5.83}, "height_of_its_Ru_above_the_undisturbed_layer's_highest_heavy_atom_Å": -0.5, "bonded_neighbours_Å": {"O129": "H124 0.99, C128 1.51, Ru166 2.29, Zr104 2.69", "Ru166": "C181 1.86, C179 1.86, C168 2.08, C170 2.16, C167 2.27, C169 2.28, O129 2.29", "C177": "O178 1.13"}, "bader_charges_e": {"O129": -1.15, "Ru166": 0.93, "C177": 1.21}, "gap_eV": {"r²SCAN+rVV10": 3.69, "HSE06-D3(BJ)": 4.61}, "dipole_e_Å": 0.28}, {"state": "the surface without what leaves", "energy_eV": 0.79, "lengths_Å": {"Ru166–O129": 2.31}, "height_of_its_Ru_above_the_undisturbed_layer's_highest_heavy_atom_Å": -0.5, "bonded_neighbours_Å": {"O129": "H124 0.99, C128 1.52, Ru166 2.31, Zr104 2.68", "Ru166": "C181 1.86, C179 1.86, C168 2.08, C170 2.15, C167 2.27, C169 2.27, O129 2.31"}, "bader_charges_e": {"O129": -1.15, "Ru166": 0.93}, "gap_eV": {"r²SCAN+rVV10": 3.69, "HSE06-D3(BJ)": 4.61}, "dipole_e_Å": 0.3}], "notes_on_the_results": {"doubts": ["Its saddle wasn't followed down to the reactants and the products."]}}], "not_searched": ["The clean face's reaction Ru(tmm)(CO)₃ → RuC₇H₆O₃*, with new covalent bonds wasn't searched here."], "rates": {"celsius": [150, 250, 350], "gas_pressure_Pa": 10, "log10_collisions_with_a_site_per_second": [4.2, 4.2, 4.1], "the_whole_molecule": {"vibrations": "estimated", "entropy_of_adsorption_J_per_mol_K_at_250_C_and_1_bar": -180, "desorption": {"log10_prefactor_per_second_at_250_C": 17.3, "arrhenius_activation_energy_eV_at_250_C": {"r²SCAN+rVV10": 0.88, "rev-vdW-DF2": 0.68, "optB88-vdW": 1.02, "HSE06-D3(BJ)": 0.94, "ωB97M-V": 0.97}, "log10_rate_constant_per_second": {"r²SCAN+rVV10": [6.9, 8.9, 10.2], "rev-vdW-DF2": [9.2, 10.8, 11.8], "optB88-vdW": [5.2, 7.5, 9.1], "HSE06-D3(BJ)": [6.1, 8.3, 9.7], "ωB97M-V": [5.8, 8.0, 9.5], "spread": [4.0, 3.3, 2.7]}}, "log10_share_of_sites_taken_if_it_did_not_react": {"r²SCAN+rVV10": [-2.7, -4.7, -6.1], "rev-vdW-DF2": [-5.0, -6.6, -7.7], "optB88-vdW": [-1.0, -3.4, -5.0], "HSE06-D3(BJ)": [-1.9, -4.1, -5.6], "ωB97M-V": [-1.6, -3.8, -5.4], "spread": [4.0, 3.2, 2.7]}}, "reactions": [{"equation": "O–H* + Ru(tmm)(CO)₃ → O–Ru(CO)₃(tmm·H)*"}, {"equation": "Ru(tmm)(CO)₃ → Ru(tmm)(CO)₂* + CO", "vibrations": "calculated and estimated", "over_its_transition_state_from_the_bound_molecule": {"log10_prefactor_per_second_at_250_C": 12.1, "arrhenius_activation_energy_eV_at_250_C": {"r²SCAN+rVV10": 1.85, "rev-vdW-DF2": 1.85, "optB88-vdW": 1.79, "HSE06-D3(BJ)": 1.96, "ωB97M-V": 1.87}, "log10_rate_constant_per_second": {"r²SCAN+rVV10": [-9.9, -5.7, -2.8], "rev-vdW-DF2": [-9.9, -5.7, -2.9], "optB88-vdW": [-9.2, -5.1, -2.4], "HSE06-D3(BJ)": [-11.2, -6.8, -3.7], "ωB97M-V": [-10.2, -5.9, -3.0], "spread": [2.0, 1.7, 1.3]}}, "log10_reverse_rate_constant_per_second": {"r²SCAN+rVV10": [11.2, 11.6, 11.9], "rev-vdW-DF2": [11.9, 12.1, 12.3], "optB88-vdW": [12.1, 12.3, 12.5], "HSE06-D3(BJ)": [10.8, 11.3, 11.6], "ωB97M-V": [10.3, 10.9, 11.3], "spread": [1.8, 1.4, 1.2]}, "desorption_of_its_by_product": "at once", "log10_chance_that_a_colliding_molecule_reacts_before_it_leaves": {"r²SCAN+rVV10": [-16.8, -14.6, -13.1], "rev-vdW-DF2": [-19.1, -16.5, -14.7], "optB88-vdW": [-14.4, -12.7, -11.5], "HSE06-D3(BJ)": [-17.4, -15.1, -13.5], "ωB97M-V": [-15.9, -13.9, -12.5], "spread": [4.7, 3.8, 3.2]}, "log10_rate_per_site_per_second_if_it_were_the_only_reaction": {"r²SCAN+rVV10": [-12.6, -10.4, -8.9], "rev-vdW-DF2": [-14.9, -12.3, -10.5], "optB88-vdW": [-10.2, -8.5, -7.3], "HSE06-D3(BJ)": [-13.1, -10.9, -9.3], "ωB97M-V": [-11.7, -9.7, -8.4], "spread": [4.7, 3.8, 3.2]}}, {"equation": "[C₄H₉O]* + Ru(tmm)(CO)₃ → [C₄H₉O]Ru(tmm)(CO)₂* + CO, where the inhibitor's group is in square brackets", "vibrations": "estimated", "over_its_transition_state_from_the_bound_molecule": {"log10_prefactor_per_second_at_250_C": 12.2, "log10_rate_constant_per_second": {"r²SCAN+rVV10": [-11.3, -6.8, -3.7], "rev-vdW-DF2": [-11.0, -6.6, -3.6], "optB88-vdW": [-10.7, -6.4, -3.4], "HSE06-D3(BJ)": [-12.4, -7.7, -4.5], "ωB97M-V": [-10.2, -5.9, -3.0], "spread": [2.2, 1.8, 1.5]}}, "log10_rate_per_site_per_second_if_it_were_the_only_reaction": {"r²SCAN+rVV10": [-13.9, -11.5, -9.8], "rev-vdW-DF2": [-16.0, -13.2, -11.2], "optB88-vdW": [-11.8, -9.7, -8.3], "HSE06-D3(BJ)": [-14.3, -11.8, -10.1], "ωB97M-V": [-11.7, -9.7, -8.3], "spread": [4.3, 3.5, 2.9]}}]}}, "notes_on_the_results": {"doubts": ["Every OH bridges two Zr, whereas half of those on the like face of HfO₂ are terminal, so the two differ in their sites as well as their cation."]}, "run_times": ["annealing of the layer with the learned potential PET-MAD and D3(BJ), 2 runs (165 to 178 atoms): 391 to 749 s each on 16 vCPUs (AMD EPYC, Intel Xeon).", "search for the precursor's poses on the layer with the learned potential PET-MAD and D3(BJ), 2 runs (182 to 195 atoms): 746 to 942 s each on 16 vCPUs (AMD EPYC, Intel Xeon).", "search for the precursor's reaction in the layer with the learned potential PET-MAD and D3(BJ), 6 runs (182 to 195 atoms): 3,210 to 4,418 s each on 16 vCPUs (AMD EPYC, Intel Xeon).", "r²SCAN+rVV10 relaxation of a molecule in the DFT code, with the learned potential PET-MAD choosing the steps, 2 runs (2 to 17 atoms): 14 to 42 s each on 8 vCPUs (AMD EPYC).", "r²SCAN+rVV10 single point of a molecule in the DFT code, with a search for lower electronic states, 2 runs (2 to 17 atoms): 18 to 45 s each on 8 vCPUs (AMD EPYC).", "r²SCAN+rVV10 relaxation, with the learned potential PET-MAD choosing the steps, 32 runs (165 to 195 atoms): 33 to 537 s each on 16 vCPUs (AMD EPYC, Intel Xeon).", "anneals by molecular dynamics, and relaxations with a learned potential, and not DFT, 10 runs (182 to 195 atoms): 65 to 223 s each on one shared H100.", "r²SCAN+rVV10 single point, with a search for lower electronic states, 25 runs (165 to 195 atoms): 102 to 1,135 s each on 16 vCPUs (AMD EPYC, Intel Xeon).", "r²SCAN+rVV10 search for a saddle in the DFT code, with the learned potential PET-MAD choosing the steps, 10 runs (182 to 195 atoms): 118 to 786 s each on 16 vCPUs (AMD EPYC, Intel Xeon).", "r²SCAN+rVV10 held relaxation, with the learned potential PET-MAD choosing the steps, 2 runs (195 atoms): 76 to 416 s each on 16 vCPUs (AMD EPYC, Intel Xeon).", "rev-vdW-DF2 single point, with a search for lower electronic states, 6 runs (165 to 193 atoms): 57 to 127 s each on 16 vCPUs (AMD EPYC, Intel Xeon).", "optB88-vdW single point, with a search for lower electronic states, 6 runs (165 to 193 atoms): 59 to 182 s each on 16 vCPUs (AMD EPYC, Intel Xeon).", "HSE06-D3(BJ) single point, with a search for lower electronic states, 6 runs (165 to 193 atoms): 335 to 1,363 s each on 16 vCPUs (AMD EPYC, Intel Xeon).", "ωB97M-V single point, with a search for lower electronic states, 5 runs (165 to 193 atoms): 1,998 to 5,837 s each on 16 vCPUs (AMD EPYC, Intel Xeon).", "rev-vdW-DF2 single point of a molecule in the DFT code, with a search for lower electronic states, 2 runs (2 to 17 atoms): 12 to 36 s each on 8 vCPUs (AMD EPYC).", "optB88-vdW single point of a molecule in the DFT code, with a search for lower electronic states, 2 runs (2 to 17 atoms): 10 to 38 s each on 8 vCPUs (AMD EPYC).", "HSE06-D3(BJ) single point of a molecule in the DFT code, with a search for lower electronic states (17 atoms): 16 s on one H200.", "ωB97M-V single point of a molecule in the DFT code, with a search for lower electronic states (17 atoms): 24 s on one H200.", "HSE06-D3(BJ) single point of a molecule in the DFT code, with a search for lower electronic states (2 atoms): 11 s on 8 vCPUs (AMD EPYC).", "ωB97M-V single point of a molecule in the DFT code, with a search for lower electronic states (2 atoms): 28 s on 8 vCPUs (AMD EPYC).", "rev-vdW-DF2 single points on 8 structures in the DFT code, with a search for lower electronic states (195 atoms): 722 s on 16 vCPUs (Intel Xeon).", "optB88-vdW single points on 8 structures in the DFT code, with a search for lower electronic states (195 atoms): 453 s on 16 vCPUs (AMD EPYC).", "HSE06-D3(BJ) single points on 8 structures in the DFT code, with a search for lower electronic states (195 atoms): 9,138 s on 16 vCPUs (Intel Xeon).", "ωB97M-V single points on 8 structures in the DFT code, with a search for lower electronic states (195 atoms): 41,486 s on 16 vCPUs (Intel Xeon).", "rev-vdW-DF2 single points on 9 structures in the DFT code, with a search for lower electronic states (182 atoms): 1,261 s on 16 vCPUs (Intel Xeon).", "optB88-vdW single points on 9 structures in the DFT code, with a search for lower electronic states (182 atoms): 1,252 s on 16 vCPUs (Intel Xeon).", "HSE06-D3(BJ) single points on 9 structures in the DFT code, with a search for lower electronic states (182 atoms): 8,765 s on 16 vCPUs (Intel Xeon).", "ωB97M-V single points on 9 structures in the DFT code, with a search for lower electronic states (182 atoms): 33,217 s on 16 vCPUs (Intel Xeon).", "r²SCAN+rVV10 force constants by finite differences in the DFT code, 2 runs (182 atoms): 1,125 to 1,669 s each on 16 vCPUs (Intel Xeon).", "r²SCAN+rVV10 force constants by finite differences in the DFT code (17 atoms): 810 s on 8 vCPUs (AMD EPYC).", "a run of the DFT code that needed more memory (180 atoms): 1,554 s on 16 vCPUs (Intel Xeon).", "ωB97M-V single point, with a search for lower electronic states (180 atoms): 1,574 s on 32 vCPUs (AMD EPYC)."]}